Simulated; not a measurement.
{"formula": "Rb5Li6B11O22", "space_group": "C2", "property": "infrared spectrum", "method": {"name": "r²SCAN, from the harmonic vibrations at Γ and the Born charges", "program": "dft", "known_error": "In our tests of r²SCAN on 200 measured infrared and Raman lines of 41 crystals, half of the frequencies were within 1.6% and nine in ten within 7%, soft ones worst, but no intensity was compared with a measurement."}, "notes": ["By symmetry, the optical modes are 63A + 66B, seen in both Raman and infrared spectra.", "Only a few kinds of bond are examined in naming a mode's motion, so it may also stretch others.", "The lines are at their harmonic, transverse frequencies. Stability away from Γ wasn't calculated. Intensities are areas, averaged over directions and for a mole of the formula as it's written. A relative one has the largest as 100. Brackets give the direction of the field that is absorbed. Only the main shares of the kinetic energy are given.", "The remaining notes are on the crystal's structure and ground state.", "The gap in r²SCAN is typically 20 to 30% too narrow, by our tests."], "caution": "Some of these results are doubtful; see the notes after them.", "structure": {"cell": {"a": 11.636, "b": 7.111, "c": 13.756, "beta": 106.98}, "sites": [["Rb", "2a", 0, 0, 0], ["Rb", "4c", 0.1795, 0.145, 0.7873], ["Rb", "4c", 0.2019, 0.3383, 0.4112], ["Li", "4c", 0.0805, 0.5249, 0.5946], ["Li", "4c", 0.2084, 0.3115, 0.046], ["Li", "4c", 0.2254, 0.6758, 0.7678], ["B", "2b", 0, 0.1488, 0.5], ["B", "4c", 0.0053, 0.8547, 0.4093], ["B", "4c", 0.0127, 0.7161, 0.7654], ["B", "4c", 0.0485, 0.4173, 0.164], ["B", "4c", 0.1457, 0.5602, 0.9257], ["B", "4c", 0.1572, 0.9091, 0.3162], ["O", "2b", 0, 0.3376, 0.5], ["O", "2b", 0, 0.7477, 0.5], ["O", "4c", 0.0462, 0.0453, 0.5892], ["O", "4c", 0.0517, 0.5333, 0.2454], ["O", "4c", 0.0629, 0.4119, 0.9144], ["O", "4c", 0.0633, 0.75, 0.6813], ["O", "4c", 0.07, 0.8637, 0.2253], ["O", "4c", 0.1181, 0.7105, 0.8587], ["O", "4c", 0.1305, 0.8771, 0.4067], ["O", "4c", 0.1408, 0.3125, 0.1587], ["O", "4c", 0.2362, 0.4805, 0.6831], ["O", "4c", 0.2504, 0.0558, 0.0012]], "relaxed_in": "r²SCAN", "starting_structure": "a measured one from the Crystallography Open Database"}, "values": {"infrared_active_lines": 129, "strongest_line_cm-1": 1437, "its_intensity_km_per_mol": 3443, "total_intensity_km_per_mol": 29314, "highest_polar_longitudinal_frequency_cm-1": 1500, "lines": [{"frequency_cm-1": 41, "symmetry": "B (⊥ b)", "relative_intensity": 1, "raman_active": true, "kinetic_energy": "Rb 53%, O 35%"}, {"frequency_cm-1": 46, "symmetry": "A (∥ b)", "relative_intensity": 0, "raman_active": true, "kinetic_energy": "Rb 87%"}, {"frequency_cm-1": 46, "symmetry": "B (⊥ b)", "relative_intensity": 0, "raman_active": true, "kinetic_energy": "Rb 74%, O 22%"}, {"frequency_cm-1": 49, "symmetry": "A (∥ b)", "relative_intensity": 0, "raman_active": true, "kinetic_energy": "Rb 76%, O 17%"}, {"frequency_cm-1": 51, "symmetry": "B (⊥ b)", "relative_intensity": 0, "raman_active": true, "kinetic_energy": "Rb 84%"}, {"frequency_cm-1": 53, "symmetry": "A (∥ b)", "relative_intensity": 0, "raman_active": true, "kinetic_energy": "Rb 83%"}, {"frequency_cm-1": 60, "symmetry": "B (⊥ b)", "relative_intensity": 0, "raman_active": true, "kinetic_energy": "Rb 92%"}, {"frequency_cm-1": 67, "symmetry": "A (∥ b)", "relative_intensity": 0, "raman_active": true, "kinetic_energy": "Rb 67%, O 28%"}, {"frequency_cm-1": 71, "symmetry": "B (⊥ b)", "relative_intensity": 0, "raman_active": true, "kinetic_energy": "Rb 88%"}, {"frequency_cm-1": 76, "symmetry": "A (∥ b)", "relative_intensity": 0, "raman_active": true, "kinetic_energy": "Rb 50%, O 38%"}, {"frequency_cm-1": 78, "symmetry": "B (⊥ b)", "relative_intensity": 0, "raman_active": true, "kinetic_energy": "Rb 54%, O 37%"}, {"frequency_cm-1": 79, "symmetry": "A (∥ b)", "relative_intensity": 2, "raman_active": true, "kinetic_energy": "Rb 57%, O 33%"}, {"frequency_cm-1": 81, "symmetry": "A (∥ b)", "relative_intensity": 0, "raman_active": true, "kinetic_energy": "Rb 64%, O 28%"}, {"frequency_cm-1": 85, "symmetry": "B (⊥ b)", "relative_intensity": 2, "raman_active": true, "kinetic_energy": "Rb 59%, O 33%"}, {"frequency_cm-1": 94, "symmetry": "A (∥ b)", "relative_intensity": 0, "raman_active": true, "kinetic_energy": "Rb 65%, O 30%"}, {"frequency_cm-1": 96, "symmetry": "B (⊥ b)", "relative_intensity": 1, "raman_active": true, "kinetic_energy": "O 52%, Rb 42%"}, {"frequency_cm-1": 98, "symmetry": "B (⊥ b)", "relative_intensity": 0, "raman_active": true, "kinetic_energy": "Rb 48%, O 45%"}, {"frequency_cm-1": 100, "symmetry": "A (∥ b)", "relative_intensity": 0, "raman_active": true, "kinetic_energy": "O 62%, Rb 22%"}, {"frequency_cm-1": 114, "symmetry": "B (⊥ b)", "relative_intensity": 0, "raman_active": true, "kinetic_energy": "O 56%, Rb 28%"}, {"frequency_cm-1": 115, "symmetry": "A (∥ b)", "relative_intensity": 0, "raman_active": true, "kinetic_energy": "O 59%, Rb 25%", "motion": "bends B₁₁O₂₂ groups"}, {"frequency_cm-1": 120, "symmetry": "B (⊥ b)", "relative_intensity": 1, "raman_active": true, "kinetic_energy": "O 73%", "motion": "bends B₁₁O₂₂ groups"}, {"frequency_cm-1": 128, "symmetry": "B (⊥ b)", "relative_intensity": 2, "raman_active": true, "kinetic_energy": "O 47%, Rb 38%"}, {"frequency_cm-1": 128, "symmetry": "A (∥ b)", "relative_intensity": 0, "raman_active": true, "kinetic_energy": "O 52%, Rb 44%"}, {"frequency_cm-1": 137, "symmetry": "B (⊥ b)", "relative_intensity": 2, "raman_active": true, "kinetic_energy": "O 75%", "motion": "bends B₁₁O₂₂ groups"}, {"frequency_cm-1": 150, "symmetry": "B (⊥ b)", "relative_intensity": 0, "raman_active": true, "kinetic_energy": "O 83%", "motion": "bends B₁₁O₂₂ groups"}, {"frequency_cm-1": 151, "symmetry": "A (∥ b)", "relative_intensity": 0, "raman_active": true, "kinetic_energy": "O 74%", "motion": "bends B₁₁O₂₂ groups"}, {"frequency_cm-1": 159, "symmetry": "A (∥ b)", "relative_intensity": 0, "raman_active": true, "kinetic_energy": "O 88%", "motion": "bends B₁₁O₂₂ groups"}, {"frequency_cm-1": 170, "symmetry": "B (⊥ b)", "relative_intensity": 1, "raman_active": true, "kinetic_energy": "O 76%", "motion": "bends B₁₁O₂₂ groups"}, {"frequency_cm-1": 177, "symmetry": "A (∥ b)", "relative_intensity": 0, "raman_active": true, "kinetic_energy": "O 76%, B 18%", "motion": "bends B₁₁O₂₂ groups"}, {"frequency_cm-1": 184, "symmetry": "B (⊥ b)", "relative_intensity": 0, "raman_active": true, "kinetic_energy": "O 87%", "motion": "bends B₁₁O₂₂ groups"}, {"frequency_cm-1": 188, "symmetry": "A (∥ b)", "relative_intensity": 1, "raman_active": true, "kinetic_energy": "O 84%", "motion": "bends B₁₁O₂₂ groups"}, {"frequency_cm-1": 191, "symmetry": "B (⊥ b)", "relative_intensity": 0, "raman_active": true, "kinetic_energy": "O 81%", "motion": "bends B₁₁O₂₂ groups"}, {"frequency_cm-1": 213, "symmetry": "A (∥ b)", "relative_intensity": 0, "raman_active": true, "kinetic_energy": "O 84%", "motion": "bends B₁₁O₂₂ groups"}, {"frequency_cm-1": 217, "symmetry": "B (⊥ b)", "relative_intensity": 0, "raman_active": true, "kinetic_energy": "O 77%", "motion": "bends B₁₁O₂₂ groups"}, {"frequency_cm-1": 222, "symmetry": "A (∥ b)", "relative_intensity": 0, "raman_active": true, "kinetic_energy": "O 82%", "motion": "bends B₁₁O₂₂ groups"}, {"frequency_cm-1": 253, "symmetry": "A (∥ b)", "relative_intensity": 0, "raman_active": true, "kinetic_energy": "O 53%, Li 35%", "motion": "bends B₁₁O₂₂ groups"}, {"frequency_cm-1": 254, "symmetry": "B (⊥ b)", "relative_intensity": 0, "raman_active": true, "kinetic_energy": "O 83%", "motion": "bends B₁₁O₂₂ groups"}, {"frequency_cm-1": 269, "symmetry": "A (∥ b)", "relative_intensity": 0, "raman_active": true, "kinetic_energy": "Li 66%, O 28%"}, {"frequency_cm-1": 275, "symmetry": "B (⊥ b)", "relative_intensity": 13, "raman_active": true, "kinetic_energy": "Li 86%"}, {"frequency_cm-1": 290, "symmetry": "B (⊥ b)", "relative_intensity": 2, "raman_active": true, "kinetic_energy": "O 73%, Li 16%", "motion": "bends B₁₁O₂₂ groups"}, {"frequency_cm-1": 300, "symmetry": "A (∥ b)", "relative_intensity": 0, "raman_active": true, "kinetic_energy": "Li 65%, O 29%"}, {"frequency_cm-1": 309, "symmetry": "B (⊥ b)", "relative_intensity": 0, "raman_active": true, "kinetic_energy": "Li 55%, O 39%"}, {"frequency_cm-1": 316, "symmetry": "A (∥ b)", "relative_intensity": 0, "raman_active": true, "kinetic_energy": "O 60%, Li 32%", "motion": "bends B₁₁O₂₂ groups"}, {"frequency_cm-1": 323, "symmetry": "B (⊥ b)", "relative_intensity": 0, "raman_active": true, "kinetic_energy": "O 73%, Li 21%", "motion": "bends B₁₁O₂₂ groups"}, {"frequency_cm-1": 328, "symmetry": "B (⊥ b)", "relative_intensity": 1, "raman_active": true, "kinetic_energy": "O 69%, Li 19%", "motion": "bends B₁₁O₂₂ groups"}, {"frequency_cm-1": 330, "symmetry": "A (∥ b)", "relative_intensity": 0, "raman_active": true, "kinetic_energy": "O 69%, Li 23%", "motion": "bends B₁₁O₂₂ groups"}, {"frequency_cm-1": 334, "symmetry": "B (⊥ b)", "relative_intensity": 2, "raman_active": true, "kinetic_energy": "Li 65%, O 32%"}, {"frequency_cm-1": 362, "symmetry": "A (∥ b)", "relative_intensity": 0, "raman_active": true, "kinetic_energy": "Li 65%, O 29%"}, {"frequency_cm-1": 365, "symmetry": "B (⊥ b)", "relative_intensity": 1, "raman_active": true, "kinetic_energy": "O 61%, Li 34%", "motion": "bends B₁₁O₂₂ groups"}, {"frequency_cm-1": 373, "symmetry": "A (∥ b)", "relative_intensity": 0, "raman_active": true, "kinetic_energy": "O 69%, Li 25%", "motion": "bends B₁₁O₂₂ groups"}, {"frequency_cm-1": 387, "symmetry": "B (⊥ b)", "relative_intensity": 0, "raman_active": true, "kinetic_energy": "O 73%, Li 22%", "motion": "bends B₁₁O₂₂ groups"}, {"frequency_cm-1": 393, "symmetry": "B (⊥ b)", "relative_intensity": 2, "raman_active": true, "kinetic_energy": "O 81%", "motion": "bends B₁₁O₂₂ groups"}, {"frequency_cm-1": 397, "symmetry": "A (∥ b)", "relative_intensity": 4, "raman_active": true, "kinetic_energy": "O 78%, Li 17%", "motion": "bends B₁₁O₂₂ groups"}, {"frequency_cm-1": 420, "symmetry": "B (⊥ b)", "relative_intensity": 8, "raman_active": true, "kinetic_energy": "O 48%, Li 47%"}, {"frequency_cm-1": 421, "symmetry": "A (∥ b)", "relative_intensity": 6, "raman_active": true, "kinetic_energy": "Li 55%, O 42%"}, {"frequency_cm-1": 426, "symmetry": "A (∥ b)", "relative_intensity": 4, "raman_active": true, "kinetic_energy": "O 57%, Li 32%", "motion": "bends B₁₁O₂₂ groups"}, {"frequency_cm-1": 436, "symmetry": "B (⊥ b)", "relative_intensity": 5, "raman_active": true, "kinetic_energy": "Li 54%, O 42%"}, {"frequency_cm-1": 441, "symmetry": "B (⊥ b)", "relative_intensity": 0, "raman_active": true, "kinetic_energy": "Li 50%, O 41%"}, {"frequency_cm-1": 450, "symmetry": "A (∥ b)", "relative_intensity": 3, "raman_active": true, "kinetic_energy": "O 56%, Li 38%", "motion": "bends B₁₁O₂₂ groups"}, {"frequency_cm-1": 463, "symmetry": "B (⊥ b)", "relative_intensity": 3, "raman_active": true, "kinetic_energy": "O 66%, Li 29%", "motion": "bends B₁₁O₂₂ groups"}, {"frequency_cm-1": 466, "symmetry": "A (∥ b)", "relative_intensity": 0, "raman_active": true, "kinetic_energy": "Li 63%, O 34%"}, {"frequency_cm-1": 474, "symmetry": "B (⊥ b)", "relative_intensity": 12, "raman_active": true, "kinetic_energy": "O 50%, Li 41%"}, {"frequency_cm-1": 475, "symmetry": "A (∥ b)", "relative_intensity": 7, "raman_active": true, "kinetic_energy": "O 55%, Li 34%", "motion": "bends B₁₁O₂₂ groups"}, {"frequency_cm-1": 479, "symmetry": "B (⊥ b)", "relative_intensity": 6, "raman_active": true, "kinetic_energy": "O 58%, Li 32%", "motion": "bends B₁₁O₂₂ groups"}, {"frequency_cm-1": 481, "symmetry": "A (∥ b)", "relative_intensity": 1, "raman_active": true, "kinetic_energy": "O 66%, Li 25%", "motion": "bends B₁₁O₂₂ groups"}, {"frequency_cm-1": 495, "symmetry": "A (∥ b)", "relative_intensity": 2, "raman_active": true, "kinetic_energy": "O 56%, Li 33%", "motion": "bends B₁₁O₂₂ groups"}, {"frequency_cm-1": 503, "symmetry": "A (∥ b)", "relative_intensity": 4, "raman_active": true, "kinetic_energy": "Li 51%, O 41%"}, {"frequency_cm-1": 507, "symmetry": "B (⊥ b)", "relative_intensity": 14, "raman_active": true, "kinetic_energy": "Li 62%, O 33%"}, {"frequency_cm-1": 519, "symmetry": "B (⊥ b)", "relative_intensity": 3, "raman_active": true, "kinetic_energy": "O 67%, Li 21%", "motion": "bends B₁₁O₂₂ groups"}, {"frequency_cm-1": 531, "symmetry": "B (⊥ b)", "relative_intensity": 1, "raman_active": true, "kinetic_energy": "Li 51%, O 39%"}, {"frequency_cm-1": 535, "symmetry": "A (∥ b)", "relative_intensity": 3, "raman_active": true, "kinetic_energy": "O 68%, Li 20%", "motion": "bends B₁₁O₂₂ groups"}, {"frequency_cm-1": 547, "symmetry": "B (⊥ b)", "relative_intensity": 3, "raman_active": true, "kinetic_energy": "O 62%, Li 20%, B 18%", "motion": "bends B₁₁O₂₂ groups"}, {"frequency_cm-1": 562, "symmetry": "A (∥ b)", "relative_intensity": 4, "raman_active": true, "kinetic_energy": "Li 51%, O 39%"}, {"frequency_cm-1": 578, "symmetry": "A (∥ b)", "relative_intensity": 0, "raman_active": true, "kinetic_energy": "O 63%, Li 19%, B 18%", "motion": "bends B₁₁O₂₂ groups"}, {"frequency_cm-1": 602, "symmetry": "B (⊥ b)", "relative_intensity": 5, "raman_active": true, "kinetic_energy": "O 52%, Li 26%, B 22%", "motion": "bends B₁₁O₂₂ groups"}, {"frequency_cm-1": 604, "symmetry": "A (∥ b)", "relative_intensity": 0, "raman_active": true, "kinetic_energy": "O 46%, Li 33%, B 21%", "motion": "bends B₁₁O₂₂ groups"}, {"frequency_cm-1": 612, "symmetry": "B (⊥ b)", "relative_intensity": 1, "raman_active": true, "kinetic_energy": "O 62%, B 33%", "motion": "bends B₁₁O₂₂ groups"}, {"frequency_cm-1": 618, "symmetry": "A (∥ b)", "relative_intensity": 0, "raman_active": true, "kinetic_energy": "O 52%, B 31%, Li 17%", "motion": "bends B₁₁O₂₂ groups"}, {"frequency_cm-1": 619, "symmetry": "B (⊥ b)", "relative_intensity": 0, "raman_active": true, "kinetic_energy": "Li 46%, O 42%"}, {"frequency_cm-1": 632, "symmetry": "B (⊥ b)", "relative_intensity": 0, "raman_active": true, "kinetic_energy": "O 58%, B 40%", "motion": "bends B₁₁O₂₂ groups"}, {"frequency_cm-1": 632, "symmetry": "A (∥ b)", "relative_intensity": 2, "raman_active": true, "kinetic_energy": "O 54%, B 25%, Li 21%", "motion": "bends B₁₁O₂₂ groups"}, {"frequency_cm-1": 652, "symmetry": "B (⊥ b)", "relative_intensity": 4, "raman_active": true, "kinetic_energy": "O 66%, B 32%", "motion": "bends B₁₁O₂₂ groups"}, {"frequency_cm-1": 690, "symmetry": "A (∥ b)", "relative_intensity": 2, "raman_active": true, "kinetic_energy": "B 60%, O 37%", "motion": "bends B₁₁O₂₂ groups"}, {"frequency_cm-1": 696, "symmetry": "B (⊥ b)", "relative_intensity": 0, "raman_active": true, "kinetic_energy": "B 60%, O 38%", "motion": "bends B₁₁O₂₂ groups"}, {"frequency_cm-1": 697, "symmetry": "A (∥ b)", "relative_intensity": 6, "raman_active": true, "kinetic_energy": "O 60%, B 39%"}, {"frequency_cm-1": 722, "symmetry": "B (⊥ b)", "relative_intensity": 9, "raman_active": true, "kinetic_energy": "B 69%, O 30%", "motion": "bends B₁₁O₂₂ groups"}, {"frequency_cm-1": 727, "symmetry": "A (∥ b)", "relative_intensity": 2, "raman_active": true, "kinetic_energy": "B 62%, O 37%", "motion": "bends B₁₁O₂₂ groups"}, {"frequency_cm-1": 735, "symmetry": "B (⊥ b)", "relative_intensity": 2, "raman_active": true, "kinetic_energy": "B 77%, O 23%", "motion": "bends B₁₁O₂₂ groups"}, {"frequency_cm-1": 739, "symmetry": "A (∥ b)", "relative_intensity": 0, "raman_active": true, "kinetic_energy": "B 53%, O 46%", "motion": "bends B₁₁O₂₂ groups"}, {"frequency_cm-1": 748, "symmetry": "B (⊥ b)", "relative_intensity": 1, "raman_active": true, "kinetic_energy": "O 59%, B 41%", "motion": "bends B₁₁O₂₂ groups"}, {"frequency_cm-1": 750, "symmetry": "A (∥ b)", "relative_intensity": 0, "raman_active": true, "kinetic_energy": "O 80%, B 18%", "motion": "bends B₁₁O₂₂ groups"}, {"frequency_cm-1": 759, "symmetry": "A (∥ b)", "relative_intensity": 0, "raman_active": true, "kinetic_energy": "O 92%", "motion": "stretches B–O"}, {"frequency_cm-1": 762, "symmetry": "B (⊥ b)", "relative_intensity": 0, "raman_active": true, "kinetic_energy": "O 71%, B 28%", "motion": "bends B₁₁O₂₂ groups"}, {"frequency_cm-1": 770, "symmetry": "B (⊥ b)", "relative_intensity": 0, "raman_active": true, "kinetic_energy": "O 63%, B 37%", "motion": "bends B₁₁O₂₂ groups"}, {"frequency_cm-1": 770, "symmetry": "A (∥ b)", "relative_intensity": 1, "raman_active": true, "kinetic_energy": "O 69%, B 31%", "motion": "bends B₁₁O₂₂ groups"}, {"frequency_cm-1": 787, "symmetry": "B (⊥ b)", "relative_intensity": 3, "raman_active": true, "kinetic_energy": "O 66%, B 33%"}, {"frequency_cm-1": 859, "symmetry": "A (∥ b)", "relative_intensity": 2, "raman_active": true, "kinetic_energy": "O 63%, B 35%", "motion": "stretches B–O"}, {"frequency_cm-1": 882, "symmetry": "B (⊥ b)", "relative_intensity": 4, "raman_active": true, "kinetic_energy": "B 53%, O 46%", "motion": "stretches B–O antisymmetrically"}, {"frequency_cm-1": 902, "symmetry": "B (⊥ b)", "relative_intensity": 9, "raman_active": true, "kinetic_energy": "B 55%, O 45%", "motion": "stretches B–O"}, {"frequency_cm-1": 903, "symmetry": "A (∥ b)", "relative_intensity": 11, "raman_active": true, "kinetic_energy": "B 53%, O 47%", "motion": "stretches B–O"}, {"frequency_cm-1": 919, "symmetry": "B (⊥ b)", "relative_intensity": 6, "raman_active": true, "kinetic_energy": "O 73%, B 26%", "motion": "stretches B–O"}, {"frequency_cm-1": 920, "symmetry": "A (∥ b)", "relative_intensity": 2, "raman_active": true, "kinetic_energy": "O 62%, B 38%", "motion": "stretches B–O"}, {"frequency_cm-1": 927, "symmetry": "B (⊥ b)", "relative_intensity": 62, "raman_active": true, "kinetic_energy": "O 57%, B 43%", "motion": "stretches B–O"}, {"frequency_cm-1": 933, "symmetry": "A (∥ b)", "relative_intensity": 19, "raman_active": true, "kinetic_energy": "O 75%, B 25%", "motion": "stretches B–O"}, {"frequency_cm-1": 951, "symmetry": "B (⊥ b)", "relative_intensity": 39, "raman_active": true, "kinetic_energy": "O 55%, B 45%", "motion": "stretches B–O antisymmetrically"}, {"frequency_cm-1": 961, "symmetry": "A (∥ b)", "relative_intensity": 0, "raman_active": true, "kinetic_energy": "O 59%, B 40%", "motion": "stretches B–O antisymmetrically"}, {"frequency_cm-1": 969, "symmetry": "B (⊥ b)", "relative_intensity": 20, "raman_active": true, "kinetic_energy": "O 55%, B 44%", "motion": "stretches B–O antisymmetrically"}, {"frequency_cm-1": 1010, "symmetry": "A (∥ b)", "relative_intensity": 37, "raman_active": true, "kinetic_energy": "B 59%, O 41%", "motion": "stretches B–O antisymmetrically"}, {"frequency_cm-1": 1024, "symmetry": "A (∥ b)", "relative_intensity": 1, "raman_active": true, "kinetic_energy": "O 89%", "motion": "stretches B–O"}, {"frequency_cm-1": 1024, "symmetry": "B (⊥ b)", "relative_intensity": 1, "raman_active": true, "kinetic_energy": "O 89%", "motion": "stretches B–O"}, {"frequency_cm-1": 1055, "symmetry": "A (∥ b)", "relative_intensity": 11, "raman_active": true, "kinetic_energy": "B 63%, O 36%", "motion": "stretches B–O"}, {"frequency_cm-1": 1065, "symmetry": "B (⊥ b)", "relative_intensity": 11, "raman_active": true, "kinetic_energy": "B 65%, O 34%", "motion": "stretches B–O"}, {"frequency_cm-1": 1085, "symmetry": "A (∥ b)", "relative_intensity": 0, "raman_active": true, "kinetic_energy": "B 74%, O 25%", "motion": "stretches B–O"}, {"frequency_cm-1": 1088, "symmetry": "B (⊥ b)", "relative_intensity": 39, "raman_active": true, "kinetic_energy": "B 67%, O 32%", "motion": "stretches B–O"}, {"frequency_cm-1": 1108, "symmetry": "A (∥ b)", "relative_intensity": 30, "raman_active": true, "kinetic_energy": "B 62%, O 36%", "motion": "stretches B–O"}, {"frequency_cm-1": 1174, "symmetry": "B (⊥ b)", "relative_intensity": 86, "raman_active": true, "kinetic_energy": "B 66%, O 34%", "motion": "stretches B–O antisymmetrically"}, {"frequency_cm-1": 1187, "symmetry": "A (∥ b)", "relative_intensity": 4, "raman_active": true, "kinetic_energy": "B 66%, O 33%", "motion": "stretches B–O antisymmetrically"}, {"frequency_cm-1": 1235, "symmetry": "B (⊥ b)", "relative_intensity": 74, "raman_active": true, "kinetic_energy": "B 74%, O 25%", "motion": "stretches B–O"}, {"frequency_cm-1": 1261, "symmetry": "B (⊥ b)", "relative_intensity": 1, "raman_active": true, "kinetic_energy": "B 69%, O 31%", "motion": "stretches B–O"}, {"frequency_cm-1": 1289, "symmetry": "A (∥ b)", "relative_intensity": 4, "raman_active": true, "kinetic_energy": "B 70%, O 30%", "motion": "stretches B–O"}, {"frequency_cm-1": 1294, "symmetry": "B (⊥ b)", "relative_intensity": 5, "raman_active": true, "kinetic_energy": "B 68%, O 32%", "motion": "stretches B–O"}, {"frequency_cm-1": 1307, "symmetry": "A (∥ b)", "relative_intensity": 25, "raman_active": true, "kinetic_energy": "B 68%, O 31%", "motion": "stretches B–O"}, {"frequency_cm-1": 1393, "symmetry": "A (∥ b)", "relative_intensity": 5, "raman_active": true, "kinetic_energy": "B 74%, O 26%", "motion": "stretches B–O"}, {"frequency_cm-1": 1410, "symmetry": "A (∥ b)", "relative_intensity": 17, "raman_active": true, "kinetic_energy": "B 71%, O 29%", "motion": "stretches B–O"}, {"frequency_cm-1": 1420, "symmetry": "B (⊥ b)", "relative_intensity": 2, "raman_active": true, "kinetic_energy": "B 72%, O 28%", "motion": "stretches B–O"}, {"frequency_cm-1": 1435, "symmetry": "A (∥ b)", "relative_intensity": 17, "raman_active": true, "kinetic_energy": "B 73%, O 27%", "motion": "stretches B–O"}, {"frequency_cm-1": 1437, "symmetry": "B (⊥ b)", "relative_intensity": 100, "raman_active": true, "kinetic_energy": "B 72%, O 28%", "motion": "stretches B–O"}, {"frequency_cm-1": 1480, "symmetry": "A (∥ b)", "relative_intensity": 9, "raman_active": true, "kinetic_energy": "B 73%, O 26%", "motion": "stretches B–O"}, {"frequency_cm-1": 1487, "symmetry": "B (⊥ b)", "relative_intensity": 16, "raman_active": true, "kinetic_energy": "B 73%, O 27%", "motion": "stretches B–O"}]}, "ground_state": {"method": "r²SCAN", "program": "dft", "energy_above_hull_meV_per_atom": 2, "magnetic_order": "none"}, "notes_on_the_results": {"notes": ["The second strongest line, at 1174 cm⁻¹, is 86% as strong as the strongest, so a small error could make them change places.", "The Born charges, as means over directions and each element's atoms, are 1.24 for Rb, 1.03 for Li, 2.05 for B and −1.59 for O. A line's dipole needn't follow from the mean Born charges, since their principal values run from 0.52 to 2.93 for B and from −2.52 to −0.64 for O."]}, "run_times": {"this_property": ["r²SCAN DFPT Γ-point phonons, permittivity and Born charges with their ground state (44 atoms, 24 k-points, further k-points of its own for the field's response): 4.8 min on 16 vCPUs (Intel Xeon)."]}}